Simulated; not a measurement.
{"formula": "HfS2", "space_group": "P6_3/mmc", "property": "Seebeck coefficient against doping and temperature", "of": {"carriers": "electrons"}, "method": {"name": "Boltzmann equation at a constant relaxation time, on HSE06's bands with spin–orbit coupling, as our own script fitted them to its levels and r²SCAN's", "program": "The DFT code and BoltzTraP2 26.3.1", "known_error": "In our only tests with gaps over 1 eV in r²SCAN, on three oxides and TiCoSb, whose gaps reach 2.2 eV, it fell short of all 14 measured coefficients, typically by a third. Our checks add no k-points between the lines that a note describes, so a value can occasionally be off by several times what they show, above all where many bands cross near an edge, as in a supercell."}, "notes": ["Each mass is that of one parabolic band with as many electrons and the same conductivity or Seebeck coefficient.", "The values without an axis are for grains of all orientations side by side.", "While one sign of carrier conducts, the coefficient depends on how the relaxation time changes with energy, and not on its length. The second set of values has scattering in proportion to the density of states, which in doped crystals missed measurements by more, nearly always falling short, and sometimes had the wrong sign.", "Doping only moves the Fermi level in the static crystal's bands, which is crude at 10²¹ per cm³. Phonon drag and polarons are left out, and whether the crystal can be so doped or so heated isn't calculated.", "The remaining notes are on the crystal's structure and ground state.", "The gap in r²SCAN+rVV10 is typically 20 to 30% too narrow, by our tests."], "caution": "Some of these results are doubtful; see the notes after them.", "structure": {"cell": {"a": 3.63, "c": 12.9}, "sites": [["Hf", "2a", 0, 0, 0], ["S", "4f", "1/3", "2/3", 0.1114]], "relaxed_in": "r²SCAN+rVV10", "starting_structure": "a calculated one from the Alexandria database"}, "values": {"net_doping_per_cm3": [1e+18, 1e+19, 1e+20, 1e+21], "seebeck_coefficient_microvolt_per_K": {"300 K": [-543, -346, -163, -47], "600 K": [-636, -438, -246, -92], "900 K": [-693, -495, -300, -130]}, "seebeck_coefficient_with_scattering_by_density_of_states_microvolt_per_K": {"300 K": [-496, -300, -122, -22], "600 K": [-584, -386, -195, -49], "900 K": [-635, -437, -243, -79]}, "seebeck_coefficient_by_axis_microvolt_per_K": {"a": {"300 K": [-544, -348, -164, -49], "600 K": [-639, -441, -249, -96], "900 K": [-698, -500, -305, -136]}, "c": {"300 K": [-538, -342, -157, -37], "600 K": [-625, -427, -234, -69], "900 K": [-670, -472, -276, -94]}}, "conductivity_over_relaxation_time_1e18_per_ohm_m_s": {"300 K": [0.055, 0.55, 5.4, 48], "600 K": [0.053, 0.52, 5.2, 47], "900 K": [0.05, 0.5, 4.9, 46]}, "conductivity_over_relaxation_time_by_axis_1e18_per_ohm_m_s": {"a": {"300 K": [0.067, 0.67, 6.6, 61], "600 K": [0.064, 0.64, 6.4, 60], "900 K": [0.062, 0.62, 6.2, 59]}, "c": {"300 K": [0.032, 0.32, 3.1, 24], "600 K": [0.029, 0.29, 2.8, 22], "900 K": [0.025, 0.25, 2.5, 20]}}, "undoped_seebeck_coefficient_microvolt_per_K": {"900 K": -143}, "undoped_seebeck_coefficient_with_scattering_by_density_of_states_microvolt_per_K": {"900 K": -355}, "undoped_seebeck_coefficient_by_axis_microvolt_per_K": {"a": {"900 K": -376}, "c": {"900 K": 434}}, "undoped_conductivity_over_relaxation_time_1e18_per_ohm_m_s": {"900 K": 0.00022}, "undoped_conductivity_over_relaxation_time_by_axis_1e18_per_ohm_m_s": {"a": {"900 K": 0.00024}, "c": {"900 K": 0.00019}}, "undoped_carriers_of_each_sign_per_cm3": {"900 K": 2500000000000000.0}, "fermi_level_above_the_conduction_band_bottom_eV": {"300 K": [-0.1, -0.04, 0.04, 0.23], "600 K": [-0.25, -0.13, 0.0, 0.21], "900 K": [-0.43, -0.25, -0.06, 0.19]}, "conductivity_mass_in_electron_masses": {"300 K": [0.51, 0.51, 0.52, 0.58], "600 K": [0.54, 0.54, 0.54, 0.6], "900 K": [0.56, 0.57, 0.57, 0.62]}, "seebeck_mass_in_electron_masses": {"300 K": [1.5, 1.5, 1.5, 1.6], "600 K": [1.5, 1.5, 1.5, 1.6], "900 K": [1.6, 1.6, 1.6, 1.7]}, "highest_power_factor_over_relaxation_time_1e10_W_per_m_K2_s": {"300 K": 15, "600 K": 42, "900 K": 78}, "doping_at_that_power_factor_per_cm3": {"300 K": 2e+20, "600 K": 5e+20, "900 K": 1e+21}, "seebeck_coefficient_at_that_power_factor_microvolt_per_K": {"300 K": -134, "600 K": -130, "900 K": -130}, "gap_of_these_bands_eV": 1.82}, "ground_state": {"method": "r²SCAN+rVV10", "program": "dft", "energy_above_hull_meV_per_atom": 26, "magnetic_order": "none"}, "notes_on_the_results": {"notes": ["The bands are r²SCAN's, corrected by a fit to HSE06's own levels at 41 k-points. Near the edges the fit misses a point that is left out of it by about 4 meV, on average.", "The bands have a gap of 1.82 eV, against a gap of 1.35 eV in r²SCAN with spin–orbit coupling.", "The sums count the calculated bands' states within 1.2 eV of the band edges, with BoltzTraP2's limit on the Fermi function's argument (fd._FD_XMAX) set to 60. For the second set, our script finds the mean squared velocity at each energy in bins of 0.005 meV, on up to eight randomly shifted k-meshes.", "BoltzTraP2 interpolated the bands from 370 k-points that symmetry leaves distinct, and misses further points near the edges by about 2 meV. The crystal's lattice planes lie up to 12.9 Å apart, so each k-point near a band edge was put on a line of 12 across the zone, at right angles to those planes. As a check, the sums were repeated with lines of half as many, and with a Fourier series that is smoother from one line to the next, each time with other random shifts. That changes the given tables of Seebeck coefficients and conductivities by 2% or less, with a coefficient's size taken as at least 86 μV/K and at most 500.", "The undoped values hang on the gap, and the coefficient above all on the assumption that electrons and holes have the same relaxation time. At 900 K they hold only for a perfect crystal, since a real one's defects can outnumber so few carriers. At 300 and 600 K so few carriers cross the gap that they aren't given.", "The highest power factor is sought among the dopings of 10¹⁷ to 10²¹ per cm³ that give the coefficient the carriers' own sign, and leave the Fermi level within 0.5 eV of the gap. At 900 K it is still rising at one of those limits.", "The remaining notes are on the crystal's structure and ground state.", "The crystal lies 26 meV per atom above another structure of this formula, in space group P-3m1."]}, "run_times": {"this_property": ["r²SCAN single point, 2 runs (6 atoms): 3 s (98 k-points) and 3 s (300 k-points) on 4 vCPUs (AMD EPYC).", "r²SCAN single point with band energies, 2 runs (6 atoms, 98 k-points): 4 s (bands at 35 k-points) and 5 s (bands at 58 k-points) on 4 vCPUs (AMD EPYC).", "r²SCAN+SOC single point with band energies, 2 runs (6 atoms, 98 k-points): 30 s (bands at 10 k-points) and 41 s (bands at 28 k-points) on 4 vCPUs (AMD EPYC).", "r²SCAN+SOC single point with band energies, 4 runs (6 atoms, 98 k-points): from 14 s (bands at 90 k-points) to 28 s (bands at 99 k-points) on 16 vCPUs, summing to 86 s.", "Gaussian-process model of a hybrid's correction to the bands, 3 runs: 1 s each on 4 vCPUs (Intel Xeon), summing to 3 s.", "HSE06+SOC single point with band energies, 2 runs (6 atoms, 50 k-points, light settings): 60 s (bands at 13 k-points) and 66 s (bands at 18 k-points) on 16 vCPUs (AMD EPYC).", "BoltzTraP2, band interpolation and Boltzmann transport, 3 runs (6 atoms, 10 bands): from 15 s (370 irreducible k-points) to 21 s (307 irreducible k-points) on 4 vCPUs (AMD EPYC), summing to 57 s.", "Together these used 66 vCPU-minutes."]}}